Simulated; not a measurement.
{"formula": "KLiSO4", "space_group": "P31c", "property": "lattice thermal conductivity", "of": {"temperature_K": 300}, "method": {"name": "the phonons' Boltzmann equation with three-phonon, four-phonon and isotope scattering, and wave-like tunnelling between branches, on forces from r²SCAN", "program": "The DFT code, phono3py 4.13 and FourPhonon 1.3, with our own scripts for the force constants", "known_error": "In our tests near 300 K, some in PBEsol, crystals that were too anharmonic for this method or had imaginary modes came out at 0.3 to 4 times the measured value."}, "notes": ["The crystal is taken as perfectly ordered, and any mixing of its elements on one kind of site, as in a solid solution, would usually lower the conductivity, and greatly if their masses differ widely.", "An element's sites are numbered in the order in which the structure lists them.", "Wavevectors q are in the reciprocal axes of the conventional cell.", "The remaining notes are on the crystal's structure and ground state.", "The gap in r²SCAN is typically 20 to 30% too narrow, by our tests."], "caution": "Some of these results are doubtful; see the notes after them.", "structure": {"cell": {"a": 5.11, "c": 8.706}, "sites": [["K", "2a", 0, 0, 0], ["Li", "2b", "1/3", "2/3", 0.1872], ["S", "2b", "1/3", "2/3", 0.7983], ["O", "2b", "1/3", "2/3", 0.9684], ["O", "6c", 0.0574, 0.3946, 0.7432]], "relaxed_in": "r²SCAN", "starting_structure": "a calculated one from the Materials Project"}, "values": {"conductivity_W_per_m_K": null}, "ground_state": {"method": "r²SCAN", "program": "dft", "energy_above_hull_meV_per_atom": 0, "magnetic_order": "none"}, "notes_on_the_results": {"notes": ["The conductivity isn't settled, since at 300 K the calculated widths of its phonons are on average 33.7% of their frequencies, counting none as over 100%, and we trust this perturbation theory only up to 8%. Without four-phonon scattering, whose calculated rates are unsure once they are so high, the mean width would be 11.1%. The fitted force constants give no imaginary phonon.", "The solution itself came to 0.74 W/(m K), as a mean over directions. That and the figures below may be far off, and count as no values. In our tests, crystals that were too anharmonic mostly came out at 0.4 to 0.9 times their measured conductivities, but CuI at 4 times. The force constants were fitted to the forces in 100 randomly displaced supercells, with Born charges found by perturbation theory with r²SCAN.", "By direction, the solution came to 0.70 W/(m K) in the plane of a and b, and 0.83 along c.", "The heat capacity is 2.00 MJ/(m³ K). In displacements as large as classical thermal motion's, the cubic forces are 15% of the harmonic ones. The strongest bonds set that figure, which says little of a loosely held atom. Over all the modes, most of which carry little heat, the phonons' widths are on average 33.7% of their frequencies, and would be 11.1% without four-phonon scattering. Four-phonon collisions make 54% of the scattering of those that carry the heat.", "Half of the heat is carried by phonons below 120 cm⁻¹, and nine tenths below 448, in a spectrum that reaches 1201 and whose widest gap runs from 645 to 1009. Half is carried by free paths of over 0.24 nm, in modes that hold 11% of the heat capacity. Half is carried by phonons that are faster than 1.6 km/s, and half by those that live longer than 0.19 ps. These medians follow whichever modes still carry the heat, so more scattering can raise them.", "By frequency, in steps of 50 cm⁻¹ from zero, the shares of the heat are 20, 24, 17, 13, 4, 0, 0, 1, 12 and 6%, with 3% above 500. By branch, counted from the lowest at each wavevector, the first 6 carry 12, 9, 6, 2, 4 and 6%, and the other 36 together 61%.", "These are the 8 modes with the largest shares of the heat on this mesh of 605 wavevectors, each with its number of equivalent wavevectors, its frequency, speed and lifetime, and their joint share: branch 1 at q = (1/11, 0, 1/5), ×12, 21 cm⁻¹, 3.2 km/s, 0.57 ps, 4.2%; branch 3 at q = (0, 0, 1/5), ×2, 45 cm⁻¹, 5.7 km/s, 0.67 ps, 3.5%; branch 7 at q = (0, 0, 2/5), ×2, 86 cm⁻¹, 5.0 km/s, 0.90 ps, 2.2%; branch 10 at q = (1/11, 0, 2/5), ×12, 122 cm⁻¹, 2.4 km/s, 0.49 ps, 1.3%; branch 6 at q = (2/11, 0, 1/5), ×12, 83 cm⁻¹, 3.8 km/s, 0.17 ps, 1.3%; branch 2 at q = (1/11, 0, 0), ×6, 22 cm⁻¹, 3.1 km/s, 0.35 ps, 1.3%; branch 10 at q = (0, 0, 2/5), ×2, 120 cm⁻¹, 3.6 km/s, 0.96 ps, 1.0%; branch 1 at q = (2/11, −1/11, 1/5), ×6, 24 cm⁻¹, 2.9 km/s, 0.42 ps, 1.0%. The modes nearest Γ also stand for the longer waves that the mesh misses, so their shares, and those of the lowest frequencies, depend on the mesh. The four-phonon rates are sampled at random, so the lifetime and share of a mode that is scattered mostly that way can be far off.", "It would be 36% higher without four-phonon scattering, 1% higher with one isotope of each element, and the same by relaxation times. Tunnelling between modes gives 87% of it, or 0.65 W/(m K), which is left out of the shares of the heat above. In grains of 100 nm, whose walls scatter every phonon, it is 0.74 W/(m K), or 100% as much. That includes 0.65 W/(m K) of tunnelling, which was calculated again with the walls' scattering added to the modes' widths. Of the heat in those grains, tunnelling aside, half is carried below 120 cm⁻¹ and nine tenths below 448, and the lowest three branches carry 27%. With tunnelling, the conductivity within such a grain is 0.70 W/(m K) along a, 0.70 along b and 0.83 along c. Tunnelling isn't calculated again for the mean values without four-phonon scattering and with one isotope of each element, but is held at 0.65 W/(m K).", "By the fitted force constants, the lowest optical mode at Γ is 45 cm⁻¹, with 96% of its kinetic energy on O (60% on O2 and 36% on O1); and the lowest mode of the waves that double the cell, at A, is 46 cm⁻¹, moving the atoms mostly perpendicular to c, with 60% of its kinetic energy on O (57% on O2), 20% on S and 16% on K. A mode can be low because its atoms are heavy, so these shares needn't show which atom is held most loosely.", "At 300 K its phonons are strongly damped. Heat then also shifts their frequencies, which is left out, and can change the value by a third or more. The widths and the four-phonon share may be too high, and the conductivity too low, since the crystal has stiff bonds, with phonons up to 1201 cm⁻¹, and where such bonds swing, as in a molecular ion, this method can overstate four-phonon scattering.", "A separate calculation of its harmonic spectrum, by frozen waves, found no imaginary mode at its own wavevectors.", "The remaining notes are on the crystal's structure and ground state.", "The crystal's relaxation began in space group Cc with 14 atoms in the primitive cell, and ended within 0.03 Å of the higher symmetry of space group P31c."]}, "run_times": {"this_property": ["Drawing of randomly displaced supercells: 2 s on 4 vCPUs (AMD EPYC).", "r²SCAN single point, 72 runs: from 4 s (70 atoms, 4 k-points) to 18 s (70 atoms, 6 k-points) on 16 vCPUs, summing to 11 min.", "r²SCAN single point, 32 runs: from 20 s (42 atoms, 6 k-points) to 29 s (56 atoms, 6 k-points) on 4 vCPUs (Intel Xeon), summing to 13 min.", "r²SCAN DFPT permittivity and Born charges with their ground state (14 atoms, 48 k-points, further k-points of its own for the field's response): 11 s on 16 vCPUs (Intel Xeon).", "phono3py and FourPhonon, phonon Boltzmann transport with three-phonon scattering and randomly sampled four-phonon processes, after a fit of force constants to given forces (14 atoms, 605 three-phonon q-points): 4.8 min on 16 vCPUs (AMD EPYC).", "Together these used 5.1 vCPU-hours."]}}